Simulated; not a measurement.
{"formula": "Rb2CdUTe4", "space_group": "P2/m", "property": "electric field gradients and quadrupole couplings", "method": {"name": "r²SCAN+rVV10", "program": "dft", "known_error": "In our tests on 74 crystals, none a known magnet or with a U, 83 quadrupole couplings lay typically 10% from the measured ones, but small ones can be far off, and in four salts with nearly degenerate d orbitals Fe's Mössbauer splittings were mostly 1.6 to 3 times too large."}, "notes": ["The gradients are for atoms at rest. Vzz is the tensor's principal value of largest size. A coupling is the size of eQVzz/h, for the isotope's tabulated quadrupole moment Q (Stone, IAEA, INDC(NDS)-0833, 2021). A site's number counts its element's sites in the structure's order.", "Spin–orbit coupling is left out, which can move the gradients at and beside U and Te. In our tests it moved some heavy elements' by next to nothing, and Bi's in Bi₂Se₃ by over half.", "The gradients are those of the magnetic state, whose order, uneven filling of the orbitals or slight distortion can give a site a gradient or an asymmetry that the structure's symmetry forbids. Where it makes a site's atoms differ, the largest is given. An NQR line leaves out the hyperfine field of that order, which would split it.", "The remaining notes are on the crystal's structure and ground state.", "A partly filled 5f shell has several states in r²SCAN, and a calculation can end in one that is up to 0.1 eV per atom above the lowest, with another gap and another ranking of the magnetic orders. In our tests, r²SCAN's volumes for metals with moments on uranium ran from 4% too small to 7% too large.", "DFT can miss strong correlation in the 5f bands of uranium, so the real states at the Fermi level may be quite different.", "r²SCAN+rVV10 can give a metal moments that are too large, or that the real one lacks, and can choose the wrong order."], "caution": "Some of these results are doubtful; see the notes after them.", "structure": {"cell": {"a": 7.786, "b": 4.482, "c": 8.865, "beta": 108.27}, "sites": [["Rb", "1a", 0, 0, 0], ["Rb", "1e", 0.5, 0.5, 0], ["Cd", "1f", 0, 0.5, 0.5], ["U", "1g", 0.5, 0, 0.5], ["Te", "2m", 0.2283, 0, 0.6901], ["Te", "2n", 0.2752, 0.5, 0.2926]], "relaxed_in": "r²SCAN+rVV10", "starting_structure": "a calculated one from the Alexandria database"}, "values": {"sites": {"Rb1": {"Vzz_1e21_V_per_m2": -3.75, "asymmetry": 0.21, "Vzz_axis": "at 43° to its shortest bond (to Te)", "isotope": "87Rb", "quadrupole_coupling_size_MHz": 12.1, "highest_NQR_line_MHz": 6.1}, "Rb2": {"Vzz_1e21_V_per_m2": -4.01, "asymmetry": 0.08, "Vzz_axis": "at 35° to its shortest bond (to Te)", "isotope": "87Rb", "quadrupole_coupling_size_MHz": 13.0, "highest_NQR_line_MHz": 6.49}, "Cd": {"Vzz_1e21_V_per_m2": 7.18, "asymmetry": 0.22}, "U": {"Vzz_1e21_V_per_m2": null}, "Te1": {"Vzz_1e21_V_per_m2": -9.92, "asymmetry": 0.89}, "Te2": {"Vzz_1e21_V_per_m2": 5.66, "asymmetry": 0.33}}}, "ground_state": {"method": "r²SCAN+rVV10", "program": "dft", "energy_above_hull_meV_per_atom": 48, "magnetic_order": "ferromagnetic", "kind_of_order_is_decided_in_this_method": false}, "notes_on_the_results": {"notes": ["In 10²¹ V/m², Vzz comes out as +9.68 (asymmetry 0.38) at U. That isn't given as a value, since the f shell may be partly filled, and this calculation can't be relied on for which of its orbitals are filled.", "At Cd, Te1 and Te2, a coarser mesh of k-points may change the gradient by up to a quarter, or by 0.04 × 10²¹ V/m² where it is small.", "Where the asymmetry is near 1, Vzz's sign and axis say little.", "The remaining notes are on the crystal's structure and ground state.", "The ground state's moments on uranium are the spins alone, without the orbital moments that spin–orbit coupling brings. The real moments on uranium, and their order, may be quite different, and in many such metals they vanish.", "The magnetic order is undecided, since the lowest states are too close to rank with confidence."]}, "run_times": {"this_property": ["r²SCAN+rVV10 single point with electric field gradients, 2 runs (8 atoms, spin-polarised): 4.6 min (616 k-points) and 5.7 min (1,296 k-points) on 16 vCPUs (Intel Xeon)."]}}